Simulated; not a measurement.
{"formula": "Ba4PdTeI2", "space_group": "P2/m", "property": "Bader charges", "method": {"name": "r²SCAN+rVV10, with Bader's analysis of the density", "program": "our DFT code", "known_error": "In our tests on over 100 crystals, our DFT code's and VASP's mean charges of an element differed by 0.01 e in the median, and by about 0.3 e at most, in perchlorates, where our DFT code's match a calculation with all the electrons."}, "notes": ["Sites are numbered by element in the order of the structure's list, and are given only where an element's atoms differ by 0.05 e or more.", "A Bader charge is not an oxidation state: in a salt it's usually smaller, and in an alloy it also counts how the atoms share the space.", "Our own script averages the atoms' charges, and gives any maximum of the density on a bond between two like atoms of a non-metal or metalloid to those atoms.", "Electrons between the atoms, as in an electride, count as an atom's unless the density has a maximum there.", "The values leave out spin–orbit coupling."], "caution": "The crystal's structure or ground state is in some doubt; see the notes after the results.", "values": {"mean_charges_e": {"Ba": 1.26, "Pd": -1.81, "Te": -1.47, "I": -0.89}, "charges_of_unlike_sites_e": {"Ba1": 1.29, "Ba2": 1.24}, "mean_basin_volumes_Å3": {"Ba": 31.2, "Pd": 46.4, "Te": 53.8, "I": 54.7}}, "structure": {"cell": {"a": 8.557, "b": 4.707, "c": 8.711, "beta": 107.54}, "sites": [["Ba", "2m", 0.2413, 0, 0.7773], ["Ba", "2n", 0.215, 0.5, 0.2079], ["Pd", "1a", 0, 0, 0], ["Te", "1e", 0.5, 0.5, 0], ["I", "1f", 0, 0.5, 0.5], ["I", "1g", 0.5, 0, 0.5]], "relaxed_in": "r²SCAN+rVV10", "starting_structure": "a calculated one from the Alexandria database"}, "ground_state": {"method": "r²SCAN+rVV10", "program": "our DFT code", "energy_above_hull_meV_per_atom": 38, "magnetic_order": "ferromagnetic", "kind_of_order_is_decided_in_this_method": false}, "notes_on_the_results": {"notes": ["The remaining notes are on the crystal's structure and ground state.", "The magnetic order is undecided, since a rougher run with opposed spins, which are slight within the atomic spheres, ended near or below parallel spins and wasn't followed up. DFT often gives a metal weak moments that the real one lacks, so this one's may not be real."]}, "run_times": {"this_property": ["Our DFT code, r²SCAN+rVV10 single point with Bader charges (8 atoms, 294 k-points, spin-polarised): 1.7 min on 16 vCPUs (Intel Xeon)."]}}